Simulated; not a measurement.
{"material": "monolayer BiOCl on HfN(100)", "family": "contacts to monolayer semiconductors", "design": {"channel": "BiOCl", "contact": "HfN", "face": null}, "system": "monolayer BiOCl on HfN(100)", "channel": "BiOCl", "contact": "HfN", "contact_structure": "rock salt", "contact_face": "(100)", "method": "One unstrained sheet on a slab of the contact, relaxed in r²SCAN+rVV10 by our DFT code, with 0.1 eV of Gaussian smearing, from a structure that the learned potential PET-MAD had chosen and relaxed. The Fermi level and the electrostatic potential are from r²SCAN+rVV10 single points in our DFT code. The work of separation is from r²SCAN+rVV10 single points on the whole and its two parts, in our DFT code. The free sheet's HSE06 band edges, from our DFT code, with spin–orbit shifts from HSE06 runs with and without the coupling in our DFT code, are placed by the electrostatic potential at the sheet's innermost atoms. The values are the cells' weighted mean. The check against measurements used spin–orbit shifts from r²SCAN+rVV10 in VASP, and wasn't repeated with the shifts that are used here.", "check_against_measurements": {"summary": "Against published spectra of 18 monolayers on clean conductors (such as those of Bruix et al.), hole barriers were 0.20 eV off (root mean square, and 0.64 at worst), and the change from one channel to another 0.13 eV off, while three monolayer transistors' electron barriers (Xing et al. and Liu et al.) were 0.16 to 0.63 eV under the calculated ones. The change from one contact to another is much less sure: in those spectra it was 0.23 eV off, no better than predicting no change (0.20), and in devices, mostly of thicker flakes that were calculated as one sheet, it was 0.34 eV off against 0.42, a gain that rests on one laboratory's series, with only 5 of 14 large calculated changes measured at half their size or more. One more measured contact gave no result, as its relaxation didn't settle. A later comparison, with one spectrum each of MoSSe, WSSe, PtTe₂, phosphorene, arsenene and PbI₂ (such as that of Sakano et al.), was worse: their hole barriers were 0.38 eV off (0.73 for phosphorene), and a change of channel 0.41 eV, against 0.73 for predicting none. Beyond those, only the dichalcogenides of Mo and W, PtSe₂, InSe and GaSe were compared. The other properties, the metallic compounds and most of the other contacts weren't.", "properties": {"electron barrier": {"bar": "missed, with an error of 0.23 eV in a change of contact in spectra, against 0.20 for predicting no change, though it met the bar in devices and, over all the spectra, for a change of channel", "least_change_taken_as_resolved": "0.45 eV"}, "hole barrier": {"bar": "missed, with an error of 0.23 eV in a change of contact in spectra, against 0.20 for predicting no change, though it met the bar in devices and, over all the spectra, for a change of channel", "least_change_taken_as_resolved": "0.45 eV"}}, "failed": {"a barrier's change between two contacts, against spectra": "an error in a change of 0.23 eV, against a bar of 0.40 and 0.20 for predicting no change, though it beat that against devices"}}, "limits": "This is an ideal, clean and static contact to an undoped sheet, unlike a metal that is evaporated straight onto one. The free sheet's edges are moved rigidly, which leaves out the contact's screening of the gap and the mixing of their states. Barriers read from transistors can be far lower. Only pure Fe, Co and Ni have spin, and no charge density wave is looked for, though a contact's free top layer can relax into one. The sheet can shift one thin slab's work function by up to about 0.3 eV.", "caution": "Some of these results are doubtful; see the notes after them.", "definitions": "The electron barrier is the sheet's conduction edge less the Fermi level, and the hole barrier the Fermi level less its valence edge. The spacing is between the two facing planes of atoms. The work of separation parts the two without letting either relax.", "free_sheet": {"structure": "matlockite type", "lattice_A": [3.851, 3.851], "ionisation_energy_eV": 8.152, "electron_affinity_eV": 4.731}, "values": {"electron_barrier_eV": -0.924, "hole_barrier_eV": 4.346, "work_function_of_slab_underside_eV": 2.252, "vacuum_level_change_on_adding_sheet_eV": 1.645, "rigid_work_of_separation_J_per_m2": 1.072, "spacing_between_outer_planes_A": 2.696}, "cells": [{"contact_thickness": "4 planes", "contact_strains": [0.0038, 0.0038], "area_A2": 133.5, "weight": 0.5, "values": {"electron_barrier_eV": -0.937, "hole_barrier_eV": 4.359, "work_function_of_slab_underside_eV": 2.253, "vacuum_level_change_on_adding_sheet_eV": 1.63, "rigid_work_of_separation_J_per_m2": 1.117, "spacing_between_outer_planes_A": 2.682}, "largest_force_eV_per_A": 0.031, "structure_from_learned_potential": {"cell_A": [[11.554, 0.0, 0.0], [0.0, 11.554, 0.0], [0.0, 0.0, 29.177]], "symbols": ["Bi", "Cl", "Bi", "O", "O", "Cl", "Bi", "Cl", "Bi", "O", "O", "Cl", "Bi", "Cl", "Bi", "O", "O", "Cl", "Bi", "Cl", "Bi", "O", "O", "Cl", "Bi", "Cl", "Bi", "O", "O", "Cl", "Bi", "Cl", "Bi", "O", "O", "Cl", "Bi", "Cl", "Bi", "O", "O", "Cl", "Bi", "Cl", "Bi", "O", "O", "Cl", "Bi", "Cl", "Bi", "O", "O", "Cl", "Hf", "Hf", "Hf", "Hf", "Hf", "Hf", "Hf", "Hf", "Hf", "Hf", "Hf", "Hf", "Hf", "N", "N", "N", "N", "N", "N", "N", "N", "N", "N", "N", "N", "N", "Hf", "Hf", "Hf", "Hf", "Hf", "Hf", "Hf", "Hf", "Hf", "Hf", "Hf", "Hf", "Hf", "N", "N", "N", "N", "N", "N", "N", "N", "N", "N", "N", "N", "N", "Hf", "Hf", "Hf", "Hf", "Hf", "Hf", "Hf", "Hf", "Hf", "Hf", "Hf", "Hf", "Hf", "N", "N", "N", "N", "N", "N", "N", "N", "N", "N", "N", "N", "N", "Hf", "Hf", "Hf", "Hf", "Hf", "Hf", "Hf", "Hf", "Hf", "Hf", "Hf", "Hf", "Hf", "N", "N", "N", "N", "N", "N", "N", "N", "N", "N", "N", "N", "N"], "positions_A": [[7.724, 7.69, 20.785], [9.693, 9.642, 22.113], [9.63, 9.588, 18.212], [7.747, 9.601, 19.47], [9.646, 7.691, 19.465], [7.815, 7.361, 16.678], [7.721, 11.538, 20.748], [9.655, 13.414, 22.116], [9.602, 13.479, 18.214], [7.707, 13.462, 19.471], [9.626, 11.53, 19.382], [7.603, 11.317, 16.58], [7.704, 15.381, 20.789], [9.664, 17.307, 22.145], [9.627, 17.304, 18.279], [7.721, 17.301, 19.533], [9.616, 15.359, 19.474], [7.388, 15.289, 16.686], [11.568, 7.709, 20.747], [13.468, 9.677, 22.113], [13.521, 9.614, 18.212], [11.576, 9.612, 19.382], [13.507, 7.731, 19.47], [11.797, 7.586, 16.58], [11.559, 11.547, 20.677], [13.431, 13.449, 22.117], [13.493, 13.507, 18.215], [11.545, 13.482, 19.386], [13.496, 11.561, 19.384], [11.562, 11.549, 16.588], [11.552, 15.385, 20.751], [13.457, 17.348, 22.147], [13.497, 17.338, 18.28], [11.562, 17.322, 19.491], [13.477, 15.399, 19.475], [11.344, 15.502, 16.589], [15.417, 7.711, 20.787], [17.363, 9.652, 22.144], [17.354, 9.61, 18.277], [15.416, 9.631, 19.469], [17.361, 7.703, 19.531], [15.733, 7.787, 16.696], [15.397, 11.554, 20.749], [17.319, 13.44, 22.148], [17.32, 13.481, 18.28], [15.376, 13.491, 19.477], [17.338, 11.544, 19.488], [15.519, 11.774, 16.586], [15.396, 15.403, 20.792], [17.342, 17.328, 22.177], [17.338, 17.32, 18.293], [15.405, 17.343, 19.537], [17.318, 15.387, 19.536], [15.321, 15.713, 16.7], [0.872, 7.121, 13.826], [2.668, 9.774, 13.758], [0.002, -0.002, 13.844], [1.78, 2.664, 13.76], [3.563, 5.296, 13.805], [5.3, 7.992, 13.805], [7.124, 10.683, 13.825], [4.434, 0.868, 13.824], [6.259, 3.558, 13.806], [7.997, 6.256, 13.808], [9.778, 8.887, 13.758], [8.891, 1.777, 13.76], [10.687, 4.431, 13.824], [7.545, 8.47, 13.839], [9.341, 11.111, 13.851], [6.668, 1.347, 13.867], [8.473, 4.011, 13.84], [10.208, 6.666, 13.867], [0.444, 9.337, 13.852], [2.218, 0.442, 13.852], [11.113, 2.214, 13.851], [1.351, 4.888, 13.868], [3.086, 7.543, 13.842], [4.89, 10.203, 13.868], [4.012, 3.082, 13.841], [5.779, 5.775, 13.903], [10.221, 6.666, 11.56], [0.444, 9.332, 11.56], [9.332, 11.11, 11.56], [11.11, 2.222, 11.56], [1.333, 4.888, 11.56], [3.111, 7.555, 11.56], [4.888, 10.221, 11.56], [2.222, 0.444, 11.56], [4.0, 3.111, 11.56], [5.777, 5.777, 11.56], [7.555, 8.444, 11.56], [6.666, 1.333, 11.56], [8.444, 4.0, 11.56], [5.333, 7.999, 11.666], [7.11, 10.666, 11.666], [4.444, 0.889, 11.666], [6.222, 3.555, 11.666], [7.999, 6.222, 11.666], [9.777, 8.888, 11.666], [0.0, 0.0, 11.666], [8.888, 1.778, 11.666], [10.666, 4.444, 11.666], [0.889, 7.11, 11.666], [2.666, 9.777, 11.666], [1.778, 2.666, 11.666], [3.555, 5.333, 11.666], [7.999, 6.222, 9.368], [9.777, 8.888, 9.368], [7.11, 10.666, 9.368], [8.888, 1.778, 9.368], [10.666, 4.444, 9.368], [0.889, 7.11, 9.368], [2.666, 9.777, 9.368], [0.0, 0.0, 9.368], [1.778, 2.666, 9.368], [3.555, 5.333, 9.368], [5.333, 7.999, 9.368], [4.444, 0.889, 9.368], [6.222, 3.555, 9.368], [3.111, 7.555, 9.286], [4.888, 10.221, 9.286], [2.222, 0.444, 9.286], [4.0, 3.111, 9.286], [5.777, 5.777, 9.286], [7.555, 8.444, 9.286], [9.332, 11.11, 9.286], [6.666, 1.333, 9.286], [8.444, 4.0, 9.286], [10.221, 6.666, 9.286], [0.444, 9.332, 9.286], [11.11, 2.222, 9.286], [1.333, 4.888, 9.286], [5.777, 5.777, 7.18], [7.555, 8.444, 7.18], [4.888, 10.221, 7.18], [6.666, 1.333, 7.18], [8.444, 4.0, 7.18], [10.221, 6.666, 7.18], [0.444, 9.332, 7.18], [9.332, 11.11, 7.18], [11.11, 2.222, 7.18], [1.333, 4.888, 7.18], [3.111, 7.555, 7.18], [2.222, 0.444, 7.18], [4.0, 3.111, 7.18], [0.889, 7.11, 7.0], [2.666, 9.777, 7.0], [0.0, 0.0, 7.0], [1.778, 2.666, 7.0], [3.555, 5.333, 7.0], [5.333, 7.999, 7.0], [7.11, 10.666, 7.0], [4.444, 0.889, 7.0], [6.222, 3.555, 7.0], [7.999, 6.222, 7.0], [9.777, 8.888, 7.0], [8.888, 1.778, 7.0], [10.666, 4.444, 7.0]]}, "structure_after_dft": {"cell_A": [[11.554, 0.0, 0.0], [0.0, 11.554, 0.0], [0.0, 0.0, 29.177]], "symbols": ["Bi", "Cl", "Bi", "O", "O", "Cl", "Bi", "Cl", "Bi", "O", "O", "Cl", "Bi", "Cl", "Bi", "O", "O", "Cl", "Bi", "Cl", "Bi", "O", "O", "Cl", "Bi", "Cl", "Bi", "O", "O", "Cl", "Bi", "Cl", "Bi", "O", "O", "Cl", "Bi", "Cl", "Bi", "O", "O", "Cl", "Bi", "Cl", "Bi", "O", "O", "Cl", "Bi", "Cl", "Bi", "O", "O", "Cl", "Hf", "Hf", "Hf", "Hf", "Hf", "Hf", "Hf", "Hf", "Hf", "Hf", "Hf", "Hf", "Hf", "N", "N", "N", "N", "N", "N", "N", "N", "N", "N", "N", "N", "N", "Hf", "Hf", "Hf", "Hf", "Hf", "Hf", "Hf", "Hf", "Hf", "Hf", "Hf", "Hf", "Hf", "N", "N", "N", "N", "N", "N", "N", "N", "N", "N", "N", "N", "N", "Hf", "Hf", "Hf", "Hf", "Hf", "Hf", "Hf", "Hf", "Hf", "Hf", "Hf", "Hf", "Hf", "N", "N", "N", "N", "N", "N", "N", "N", "N", "N", "N", "N", "N", "Hf", "Hf", "Hf", "Hf", "Hf", "Hf", "Hf", "Hf", "Hf", "Hf", "Hf", "Hf", "Hf", "N", "N", "N", "N", "N", "N", "N", "N", "N", "N", "N", "N", "N"], "positions_A": [[7.716, 7.688, 20.684], [9.673, 9.642, 21.995], [9.629, 9.588, 18.138], [7.724, 9.6, 19.368], [9.644, 7.677, 19.353], [7.775, 7.366, 16.568], [7.716, 11.543, 20.648], [9.657, 13.435, 21.997], [9.603, 13.482, 18.14], [7.692, 13.466, 19.355], [9.626, 11.543, 19.287], [7.609, 11.395, 16.523], [7.703, 15.395, 20.686], [9.666, 17.312, 22.028], [9.628, 17.306, 18.183], [7.713, 17.302, 19.422], [9.614, 15.385, 19.372], [7.385, 15.333, 16.574], [11.567, 7.702, 20.648], [13.465, 9.658, 21.996], [13.522, 9.615, 18.139], [11.567, 9.612, 19.286], [13.511, 7.71, 19.37], [11.715, 7.598, 16.527], [11.562, 11.547, 20.584], [13.45, 13.452, 21.998], [13.496, 13.508, 18.141], [11.557, 13.484, 19.289], [13.499, 11.553, 19.288], [11.56, 11.55, 16.55], [11.558, 15.394, 20.651], [13.458, 17.339, 22.029], [13.497, 17.342, 18.183], [11.562, 17.324, 19.377], [13.481, 15.418, 19.358], [11.412, 15.496, 16.527], [15.422, 7.701, 20.686], [17.354, 9.652, 22.029], [17.357, 9.614, 18.182], [15.432, 9.629, 19.356], [17.362, 7.698, 19.422], [15.738, 7.757, 16.574], [15.409, 11.552, 20.65], [17.328, 13.444, 22.029], [17.32, 13.483, 18.183], [15.4, 13.496, 19.373], [17.339, 11.548, 19.378], [15.508, 11.702, 16.528], [15.41, 15.408, 20.687], [17.341, 17.326, 22.059], [17.34, 17.324, 18.194], [15.412, 17.348, 19.423], [17.317, 15.397, 19.424], [15.352, 15.719, 16.58], [0.879, 7.122, 13.888], [2.667, 9.782, 13.827], [0.0, -0.0, 13.891], [1.772, 2.667, 13.827], [3.56, 5.3, 13.874], [5.3, 7.994, 13.876], [7.122, 10.676, 13.889], [4.433, 0.879, 13.888], [6.255, 3.56, 13.875], [7.995, 6.254, 13.877], [9.782, 8.888, 13.827], [8.888, 1.773, 13.827], [10.676, 4.433, 13.888], [7.545, 8.472, 13.839], [9.342, 11.112, 13.869], [6.665, 1.348, 13.887], [8.472, 4.009, 13.839], [10.206, 6.665, 13.887], [0.442, 9.341, 13.87], [2.213, 0.442, 13.87], [11.112, 2.213, 13.87], [1.349, 4.89, 13.887], [3.082, 7.546, 13.839], [4.89, 10.206, 13.887], [4.009, 3.082, 13.839], [5.777, 5.777, 13.929], [10.221, 6.666, 11.604], [0.444, 9.332, 11.604], [9.332, 11.11, 11.604], [11.11, 2.222, 11.604], [1.333, 4.888, 11.604], [3.111, 7.555, 11.604], [4.888, 10.221, 11.604], [2.222, 0.444, 11.604], [4.0, 3.111, 11.604], [5.777, 5.777, 11.604], [7.555, 8.444, 11.604], [6.666, 1.333, 11.604], [8.444, 4.0, 11.604], [5.333, 7.999, 11.728], [7.11, 10.666, 11.728], [4.444, 0.889, 11.728], [6.222, 3.555, 11.728], [7.999, 6.222, 11.728], [9.777, 8.888, 11.728], [0.0, 0.0, 11.728], [8.888, 1.778, 11.728], [10.666, 4.444, 11.728], [0.889, 7.11, 11.728], [2.666, 9.777, 11.728], [1.778, 2.666, 11.728], [3.555, 5.333, 11.728], [7.999, 6.222, 9.442], [9.777, 8.888, 9.442], [7.11, 10.666, 9.442], [8.888, 1.778, 9.442], [10.666, 4.444, 9.442], [0.889, 7.11, 9.442], [2.666, 9.777, 9.442], [0.0, 0.0, 9.442], [1.778, 2.666, 9.442], [3.555, 5.333, 9.442], [5.333, 7.999, 9.442], [4.444, 0.889, 9.442], [6.222, 3.555, 9.442], [3.111, 7.555, 9.344], [4.888, 10.221, 9.344], [2.222, 0.444, 9.344], [4.0, 3.111, 9.344], [5.777, 5.777, 9.344], [7.555, 8.444, 9.344], [9.332, 11.11, 9.344], [6.666, 1.333, 9.344], [8.444, 4.0, 9.344], [10.221, 6.666, 9.344], [0.444, 9.332, 9.344], [11.11, 2.222, 9.344], [1.333, 4.888, 9.344], [5.777, 5.777, 7.249], [7.555, 8.444, 7.249], [4.888, 10.221, 7.249], [6.666, 1.333, 7.249], [8.444, 4.0, 7.249], [10.221, 6.666, 7.249], [0.444, 9.332, 7.249], [9.332, 11.11, 7.249], [11.11, 2.222, 7.249], [1.333, 4.888, 7.249], [3.111, 7.555, 7.249], [2.222, 0.444, 7.249], [4.0, 3.111, 7.249], [0.889, 7.11, 7.095], [2.666, 9.777, 7.095], [0.0, 0.0, 7.095], [1.778, 2.666, 7.095], [3.555, 5.333, 7.095], [5.333, 7.999, 7.095], [7.11, 10.666, 7.095], [4.444, 0.889, 7.095], [6.222, 3.555, 7.095], [7.999, 6.222, 7.095], [9.777, 8.888, 7.095], [8.888, 1.778, 7.095], [10.666, 4.444, 7.095]]}}, {"contact_thickness": "5 planes", "contact_strains": [0.0038, 0.0038], "area_A2": 133.5, "weight": 0.5, "values": {"electron_barrier_eV": -0.911, "hole_barrier_eV": 4.333, "work_function_of_slab_underside_eV": 2.252, "vacuum_level_change_on_adding_sheet_eV": 1.66, "rigid_work_of_separation_J_per_m2": 1.027, "spacing_between_outer_planes_A": 2.71}, "largest_force_eV_per_A": 0.03, "structure_from_learned_potential": {"cell_A": [[11.554, 0.0, 0.0], [0.0, 11.554, 0.0], [0.0, 0.0, 31.455]], "symbols": ["Bi", "Cl", "Bi", "O", "O", "Cl", "Bi", "Cl", "Bi", "O", "O", "Cl", "Bi", "Cl", "Bi", "O", "O", "Cl", "Bi", "Cl", "Bi", "O", "O", "Cl", "Bi", "Cl", "Bi", "O", "O", "Cl", "Bi", "Cl", "Bi", "O", "O", "Cl", "Bi", "Cl", "Bi", "O", "O", "Cl", "Bi", "Cl", "Bi", "O", "O", "Cl", "Bi", "Cl", "Bi", "O", "O", "Cl", "Hf", "Hf", "Hf", "Hf", "Hf", "Hf", "Hf", "Hf", "Hf", "Hf", "Hf", "Hf", "Hf", "N", "N", "N", "N", "N", "N", "N", "N", "N", "N", "N", "N", "N", "Hf", "Hf", "Hf", "Hf", "Hf", "Hf", "Hf", "Hf", "Hf", "Hf", "Hf", "Hf", "Hf", "N", "N", "N", "N", "N", "N", "N", "N", "N", "N", "N", "N", "N", "Hf", "Hf", "Hf", "Hf", "Hf", "Hf", "Hf", "Hf", "Hf", "Hf", "Hf", "Hf", "Hf", "N", "N", "N", "N", "N", "N", "N", "N", "N", "N", "N", "N", "N", "Hf", "Hf", "Hf", "Hf", "Hf", "Hf", "Hf", "Hf", "Hf", "Hf", "Hf", "Hf", "Hf", "N", "N", "N", "N", "N", "N", "N", "N", "N", "N", "N", "N", "N", "Hf", "Hf", "Hf", "Hf", "Hf", "Hf", "Hf", "Hf", "Hf", "Hf", "Hf", "Hf", "Hf", "N", "N", "N", "N", "N", "N", "N", "N", "N", "N", "N", "N", "N"], "positions_A": [[7.728, 7.695, 23.064], [9.698, 9.65, 24.392], [9.633, 9.592, 20.49], [7.75, 9.606, 21.748], [9.651, 7.698, 21.747], [7.819, 7.373, 18.962], [7.724, 11.543, 23.025], [9.659, 13.418, 24.394], [9.604, 13.484, 20.49], [7.711, 13.466, 21.749], [9.629, 11.534, 21.66], [7.604, 11.314, 18.856], [7.707, 15.387, 23.066], [9.67, 17.311, 24.425], [9.63, 17.312, 20.557], [7.724, 17.308, 21.812], [9.619, 15.365, 21.751], [7.4, 15.298, 18.973], [11.573, 7.714, 23.025], [13.472, 9.685, 24.39], [13.524, 9.62, 20.489], [11.581, 9.617, 21.66], [13.51, 7.736, 21.747], [11.804, 7.589, 18.856], [11.563, 11.553, 22.954], [13.434, 13.454, 24.394], [13.496, 13.513, 20.49], [11.548, 13.488, 21.662], [13.5, 11.568, 21.659], [11.564, 11.552, 18.863], [11.555, 15.391, 23.028], [13.462, 17.352, 24.424], [13.501, 17.343, 20.556], [11.566, 17.328, 21.769], [13.48, 15.404, 21.75], [11.335, 15.51, 18.86], [15.42, 7.716, 23.063], [17.364, 9.657, 24.424], [17.357, 9.614, 20.554], [15.418, 9.637, 21.747], [17.364, 7.708, 21.81], [15.735, 7.793, 18.976], [15.402, 11.561, 23.024], [17.321, 13.445, 24.425], [17.326, 13.486, 20.554], [15.38, 13.498, 21.749], [17.342, 11.55, 21.764], [15.525, 11.79, 18.857], [15.4, 15.408, 23.065], [17.344, 17.331, 24.455], [17.343, 17.327, 20.568], [15.409, 17.349, 21.812], [17.322, 15.393, 21.811], [15.326, 15.72, 18.978], [0.871, 7.122, 16.097], [2.668, 9.775, 16.024], [0.002, -0.001, 16.117], [1.78, 2.665, 16.026], [3.564, 5.297, 16.074], [5.299, 7.992, 16.074], [7.124, 10.686, 16.096], [4.434, 0.868, 16.097], [6.259, 3.56, 16.074], [7.996, 6.257, 16.076], [9.778, 8.888, 16.025], [8.891, 1.778, 16.026], [10.688, 4.432, 16.096], [7.544, 8.471, 16.124], [9.342, 11.112, 16.135], [6.668, 1.349, 16.153], [8.473, 4.012, 16.125], [10.208, 6.667, 16.152], [0.443, 9.338, 16.136], [2.217, 0.443, 16.136], [11.113, 2.214, 16.135], [1.352, 4.888, 16.153], [3.086, 7.543, 16.126], [4.89, 10.204, 16.153], [4.013, 3.082, 16.126], [5.78, 5.776, 16.188], [10.221, 6.666, 13.853], [0.444, 9.332, 13.853], [9.332, 11.11, 13.853], [11.11, 2.222, 13.853], [1.333, 4.888, 13.853], [3.111, 7.555, 13.853], [4.888, 10.221, 13.853], [2.222, 0.444, 13.853], [4.0, 3.111, 13.853], [5.777, 5.777, 13.853], [7.555, 8.444, 13.853], [6.666, 1.333, 13.853], [8.444, 4.0, 13.853], [5.333, 7.999, 13.908], [7.11, 10.666, 13.908], [4.444, 0.889, 13.908], [6.222, 3.555, 13.908], [7.999, 6.222, 13.908], [9.777, 8.888, 13.908], [0.0, 0.0, 13.908], [8.888, 1.778, 13.908], [10.666, 4.444, 13.908], [0.889, 7.11, 13.908], [2.666, 9.777, 13.908], [1.778, 2.666, 13.908], [3.555, 5.333, 13.908], [7.999, 6.222, 11.614], [9.777, 8.888, 11.614], [7.11, 10.666, 11.614], [8.888, 1.778, 11.614], [10.666, 4.444, 11.614], [0.889, 7.11, 11.614], [2.666, 9.777, 11.614], [0.0, 0.0, 11.614], [1.778, 2.666, 11.614], [3.555, 5.333, 11.614], [5.333, 7.999, 11.614], [4.444, 0.889, 11.614], [6.222, 3.555, 11.614], [3.111, 7.555, 11.598], [4.888, 10.221, 11.598], [2.222, 0.444, 11.598], [4.0, 3.111, 11.598], [5.777, 5.777, 11.598], [7.555, 8.444, 11.598], [9.332, 11.11, 11.598], [6.666, 1.333, 11.598], [8.444, 4.0, 11.598], [10.221, 6.666, 11.598], [0.444, 9.332, 11.598], [11.11, 2.222, 11.598], [1.333, 4.888, 11.598], [5.777, 5.777, 9.356], [7.555, 8.444, 9.356], [4.888, 10.221, 9.356], [6.666, 1.333, 9.356], [8.444, 4.0, 9.356], [10.221, 6.666, 9.356], [0.444, 9.332, 9.356], [9.332, 11.11, 9.356], [11.11, 2.222, 9.356], [1.333, 4.888, 9.356], [3.111, 7.555, 9.356], [2.222, 0.444, 9.356], [4.0, 3.111, 9.356], [0.889, 7.11, 9.338], [2.666, 9.777, 9.338], [0.0, 0.0, 9.338], [1.778, 2.666, 9.338], [3.555, 5.333, 9.338], [5.333, 7.999, 9.338], [7.11, 10.666, 9.338], [4.444, 0.889, 9.338], [6.222, 3.555, 9.338], [7.999, 6.222, 9.338], [9.777, 8.888, 9.338], [8.888, 1.778, 9.338], [10.666, 4.444, 9.338], [3.555, 5.333, 7.197], [5.333, 7.999, 7.197], [2.666, 9.777, 7.197], [4.444, 0.889, 7.197], [6.222, 3.555, 7.197], [7.999, 6.222, 7.197], [9.777, 8.888, 7.197], [7.11, 10.666, 7.197], [8.888, 1.778, 7.197], [10.666, 4.444, 7.197], [0.889, 7.11, 7.197], [0.0, 0.0, 7.197], [1.778, 2.666, 7.197], [10.221, 6.666, 7.0], [0.444, 9.332, 7.0], [9.332, 11.11, 7.0], [11.11, 2.222, 7.0], [1.333, 4.888, 7.0], [3.111, 7.555, 7.0], [4.888, 10.221, 7.0], [2.222, 0.444, 7.0], [4.0, 3.111, 7.0], [5.777, 5.777, 7.0], [7.555, 8.444, 7.0], [6.666, 1.333, 7.0], [8.444, 4.0, 7.0]]}, "structure_after_dft": {"cell_A": [[11.554, 0.0, 0.0], [0.0, 11.554, 0.0], [0.0, 0.0, 31.455]], "symbols": ["Bi", "Cl", "Bi", "O", "O", "Cl", "Bi", "Cl", "Bi", "O", "O", "Cl", "Bi", "Cl", "Bi", "O", "O", "Cl", "Bi", "Cl", "Bi", "O", "O", "Cl", "Bi", "Cl", "Bi", "O", "O", "Cl", "Bi", "Cl", "Bi", "O", "O", "Cl", "Bi", "Cl", "Bi", "O", "O", "Cl", "Bi", "Cl", "Bi", "O", "O", "Cl", "Bi", "Cl", "Bi", "O", "O", "Cl", "Hf", "Hf", "Hf", "Hf", "Hf", "Hf", "Hf", "Hf", "Hf", "Hf", "Hf", "Hf", "Hf", "N", "N", "N", "N", "N", "N", "N", "N", "N", "N", "N", "N", "N", "Hf", "Hf", "Hf", "Hf", "Hf", "Hf", "Hf", "Hf", "Hf", "Hf", "Hf", "Hf", "Hf", "N", "N", "N", "N", "N", "N", "N", "N", "N", "N", "N", "N", "N", "Hf", "Hf", "Hf", "Hf", "Hf", "Hf", "Hf", "Hf", "Hf", "Hf", "Hf", "Hf", "Hf", "N", "N", "N", "N", "N", "N", "N", "N", "N", "N", "N", "N", "N", "Hf", "Hf", "Hf", "Hf", "Hf", "Hf", "Hf", "Hf", "Hf", "Hf", "Hf", "Hf", "Hf", "N", "N", "N", "N", "N", "N", "N", "N", "N", "N", "N", "N", "N", "Hf", "Hf", "Hf", "Hf", "Hf", "Hf", "Hf", "Hf", "Hf", "Hf", "Hf", "Hf", "Hf", "N", "N", "N", "N", "N", "N", "N", "N", "N", "N", "N", "N", "N"], "positions_A": [[7.718, 7.693, 22.952], [9.679, 9.647, 24.269], [9.632, 9.597, 20.408], [7.729, 9.603, 21.638], [9.65, 7.687, 21.633], [7.765, 7.408, 18.881], [7.717, 11.547, 22.919], [9.66, 13.438, 24.271], [9.609, 13.486, 20.41], [7.7, 13.468, 21.635], [9.63, 11.544, 21.564], [7.605, 11.375, 18.811], [7.706, 15.401, 22.954], [9.671, 17.319, 24.303], [9.63, 17.317, 20.448], [7.718, 17.31, 21.698], [9.616, 15.389, 21.641], [7.429, 15.354, 18.89], [11.571, 7.704, 22.918], [13.469, 9.666, 24.269], [13.522, 9.619, 20.409], [11.574, 9.617, 21.563], [13.515, 7.716, 21.638], [11.742, 7.594, 18.812], [11.565, 11.552, 22.86], [13.451, 13.458, 24.271], [13.499, 13.51, 20.41], [11.556, 13.488, 21.565], [13.501, 11.561, 21.564], [11.562, 11.553, 18.821], [11.56, 15.401, 22.919], [13.461, 17.342, 24.303], [13.501, 17.341, 20.448], [11.566, 17.329, 21.65], [13.48, 15.418, 21.635], [11.386, 15.508, 18.812], [15.425, 7.704, 22.953], [17.355, 9.659, 24.303], [17.354, 9.617, 20.448], [15.43, 9.638, 21.633], [17.362, 7.705, 21.698], [15.708, 7.749, 18.882], [15.413, 11.558, 22.919], [17.332, 13.448, 24.303], [17.33, 13.489, 20.448], [15.402, 13.502, 21.64], [17.342, 11.553, 21.651], [15.52, 11.733, 18.812], [15.414, 15.412, 22.954], [17.343, 17.331, 24.334], [17.343, 17.329, 20.458], [15.414, 17.35, 21.698], [17.323, 15.401, 21.699], [15.37, 15.688, 18.89], [0.869, 7.123, 16.133], [2.667, 9.78, 16.068], [0.0, -0.0, 16.14], [1.774, 2.667, 16.069], [3.564, 5.298, 16.115], [5.298, 7.99, 16.117], [7.123, 10.686, 16.133], [4.431, 0.869, 16.133], [6.256, 3.564, 16.115], [7.991, 6.256, 16.117], [9.78, 8.887, 16.069], [8.887, 1.775, 16.069], [10.686, 4.431, 16.133], [7.546, 8.472, 16.135], [9.341, 11.111, 16.162], [6.666, 1.35, 16.18], [8.472, 4.008, 16.134], [10.205, 6.666, 16.18], [0.443, 9.341, 16.162], [2.214, 0.443, 16.163], [11.111, 2.213, 16.162], [1.35, 4.888, 16.18], [3.082, 7.546, 16.135], [4.888, 10.204, 16.18], [4.008, 3.083, 16.135], [5.777, 5.777, 16.22], [10.221, 6.666, 13.904], [0.444, 9.332, 13.904], [9.332, 11.11, 13.904], [11.11, 2.222, 13.904], [1.333, 4.888, 13.904], [3.111, 7.555, 13.904], [4.888, 10.221, 13.904], [2.222, 0.444, 13.904], [4.0, 3.111, 13.904], [5.777, 5.777, 13.904], [7.555, 8.444, 13.904], [6.666, 1.333, 13.904], [8.444, 4.0, 13.904], [5.333, 7.999, 13.924], [7.11, 10.666, 13.924], [4.444, 0.889, 13.924], [6.222, 3.555, 13.924], [7.999, 6.222, 13.924], [9.777, 8.888, 13.924], [0.0, 0.0, 13.924], [8.888, 1.778, 13.924], [10.666, 4.444, 13.924], [0.889, 7.11, 13.924], [2.666, 9.777, 13.924], [1.778, 2.666, 13.924], [3.555, 5.333, 13.924], [7.999, 6.222, 11.654], [9.777, 8.888, 11.654], [7.11, 10.666, 11.654], [8.888, 1.778, 11.654], [10.666, 4.444, 11.654], [0.889, 7.11, 11.654], [2.666, 9.777, 11.654], [0.0, 0.0, 11.654], [1.778, 2.666, 11.654], [3.555, 5.333, 11.654], [5.333, 7.999, 11.654], [4.444, 0.889, 11.654], [6.222, 3.555, 11.654], [3.111, 7.555, 11.651], [4.888, 10.221, 11.651], [2.222, 0.444, 11.651], [4.0, 3.111, 11.651], [5.777, 5.777, 11.651], [7.555, 8.444, 11.651], [9.332, 11.11, 11.651], [6.666, 1.333, 11.651], [8.444, 4.0, 11.651], [10.221, 6.666, 11.651], [0.444, 9.332, 11.651], [11.11, 2.222, 11.651], [1.333, 4.888, 11.651], [5.777, 5.777, 9.405], [7.555, 8.444, 9.405], [4.888, 10.221, 9.405], [6.666, 1.333, 9.405], [8.444, 4.0, 9.405], [10.221, 6.666, 9.405], [0.444, 9.332, 9.405], [9.332, 11.11, 9.405], [11.11, 2.222, 9.405], [1.333, 4.888, 9.405], [3.111, 7.555, 9.405], [2.222, 0.444, 9.405], [4.0, 3.111, 9.405], [0.889, 7.11, 9.405], [2.666, 9.777, 9.405], [0.0, 0.0, 9.405], [1.778, 2.666, 9.405], [3.555, 5.333, 9.405], [5.333, 7.999, 9.405], [7.11, 10.666, 9.405], [4.444, 0.889, 9.405], [6.222, 3.555, 9.405], [7.999, 6.222, 9.405], [9.777, 8.888, 9.405], [8.888, 1.778, 9.405], [10.666, 4.444, 9.405], [3.555, 5.333, 7.258], [5.333, 7.999, 7.258], [2.666, 9.777, 7.258], [4.444, 0.889, 7.258], [6.222, 3.555, 7.258], [7.999, 6.222, 7.258], [9.777, 8.888, 7.258], [7.11, 10.666, 7.258], [8.888, 1.778, 7.258], [10.666, 4.444, 7.258], [0.889, 7.11, 7.258], [0.0, 0.0, 7.258], [1.778, 2.666, 7.258], [10.221, 6.666, 7.074], [0.444, 9.332, 7.074], [9.332, 11.11, 7.074], [11.11, 2.222, 7.074], [1.333, 4.888, 7.074], [3.111, 7.555, 7.074], [4.888, 10.221, 7.074], [2.222, 0.444, 7.074], [4.0, 3.111, 7.074], [5.777, 5.777, 7.074], [7.555, 8.444, 7.074], [6.666, 1.333, 7.074], [8.444, 4.0, 7.074]]}}], "notes_on_the_results": {"notes": ["in the slab's own method the sheet's conduction edge lies at −0.71 eV from the Fermi level, so with 0.1 eV of smearing electrons enter that band and hold the Fermi level there; the electron barrier uses HSE06's edge with its spin–orbit shift, which lies at −0.21 eV from that one", "a negative electron barrier means that there is none, and its size is overstated, by up to 0.21 eV, since in the slab's own method, which has no spin–orbit coupling, that band begins to fill so much later", "a bond in the sheet has changed by over 10%, so the barriers only say where the free sheet's edges would lie"]}, "run_times": ["starting structure from the learned potential PET-MAD, 2 runs (158 to 184 atoms): 60 to 64 s each on 16 vCPUs (Intel Xeon).", "r²SCAN+rVV10 relaxation in our DFT code, 2 runs (158 to 184 atoms): 808 to 959 s each on 60 vCPUs (AMD EPYC).", "r²SCAN+rVV10 single point in our DFT code, 2 runs (158 to 184 atoms): 427 to 513 s each on 60 vCPUs (AMD EPYC).", "r²SCAN+rVV10 single points on the whole and its two parts in our DFT code, 2 runs (158 to 184 atoms): 541 to 588 s each on 60 vCPUs (AMD EPYC).", "HSE06 run on the free sheet of BiOCl for its spin–orbit shifts, without the coupling, started from r²SCAN, in our DFT code (6 atoms): 737 s on 16 vCPUs (Intel Xeon).", "HSE06 run on the free sheet of BiOCl for its spin–orbit shifts, with the coupling, started from r²SCAN, in our DFT code (6 atoms): 1,462 s on 16 vCPUs (Intel Xeon)."]}